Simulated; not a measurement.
{"material": "amorphous In₄₄Ga₂₈Zn₂₈ oxide", "nominal_atomic_percent": {"Ga": 11.86, "In": 18.64, "O": 57.63, "Zn": 11.86}, "how_its_cells_were_made": "The learned potential PET-MAD-S 1.6 cooled 6 melts of about 98 atoms (starting temperature 3100 to 3800 K) at 71 to 210 K/ps, with its pressure corrected to DFT's, to 45% of their starting temperature, and then to 300 K in a few ps. VASP, in r²SCAN+rVV10 without spin, then relaxed each glass's atoms and volume at 0 K. Springs kept the hot anions from pairing. So fast a quench leaves more disorder than a real glass has, and the composition may really crystallise or unmix.", "cell": "Number 6 of 6. One cell's values scatter about the glass's.", "atoms_in_the_cell": {"Ga": 12, "In": 18, "O": 56, "Zn": 11}, "structure": {"method": "A learned potential's quench, last relaxed in r²SCAN+rVV10 by our DFT code.", "cubic_cell_side_angstrom": 10.696, "positions_angstrom": {"Ga": [[5.11, 2.59, 6.18], [8.35, 1.94, 5.68], [9.17, 3.67, 9.06], [1.21, 7.39, 0.76], [6.63, 7.63, 5.12], [2.49, 4.73, 0.97], [9.89, 4.22, 4.65], [10.6, 8.91, 8.64], [6.62, 1.51, 8.31], [1.78, 5.41, 4.03], [0.19, 1.02, 8.19], [4.8, 8.59, 7.71]], "In": [[2.08, 10.19, 2.57], [1.21, 3.78, 7.25], [3.97, 5.49, 6.01], [7.58, 8.85, 9.55], [9.62, 6.7, 6.85], [7.01, 3.25, 0.59], [1.87, 8.28, 6.26], [4.49, 3.68, 9.12], [6.69, 4.84, 3.92], [6.88, 5.59, 8.05], [1.88, 1.99, 4.64], [2.22, 1.83, 0.49], [4.77, 2.27, 3.17], [10.17, 2.63, 1.8], [5.2, 0.03, 10.4], [7.88, 10.67, 2.49], [9.99, 7.47, 3.07], [10.21, 10.23, 5.45]], "O": [[9.36, 9.27, 2.06], [6.65, 1.47, 6.29], [8.47, 0.38, 4.54], [7.69, 2.99, 8.24], [8.19, 3.55, 4.82], [3.78, 9.19, 3.46], [0.04, 2.85, 8.78], [10.31, 4.75, 6.36], [2.81, 1.82, 2.73], [6.02, 4.91, 9.97], [3.37, 10.68, 0.82], [10.37, 6.54, 1.13], [5.88, 1.99, 10.11], [5.85, 9.0, 6.14], [2.57, 6.85, 4.89], [1.54, 1.81, 6.74], [2.45, 6.29, 10.64], [4.62, 1.91, 7.89], [10.32, 8.11, 5.2], [8.09, 6.23, 3.23], [8.92, 5.49, 8.67], [5.92, 0.52, 3.29], [3.63, 7.14, 7.34], [8.97, 8.24, 8.16], [0.82, 7.24, 7.83], [3.37, 9.71, 6.79], [0.66, 9.9, 7.27], [6.98, 8.76, 3.69], [6.01, 3.72, 2.28], [3.59, 3.42, 0.26], [6.66, 9.83, 0.86], [1.05, 3.58, 0.93], [5.37, 4.39, 7.2], [10.69, 2.73, 3.89], [0.62, 0.76, 1.45], [1.34, 10.59, 4.5], [9.83, 10.56, 9.41], [0.02, 5.56, 3.71], [6.57, 10.44, 8.7], [8.34, 1.77, 1.58], [2.92, 5.41, 2.6], [7.61, 6.43, 6.17], [0.9, 8.77, 10.25], [1.4, 8.2, 2.38], [5.31, 6.42, 4.56], [3.96, 1.41, 5.2], [1.91, 0.87, 9.24], [9.6, 1.16, 6.74], [5.09, 3.71, 4.73], [7.64, 7.26, 0.22], [5.16, 7.43, 1.65], [2.82, 4.62, 8.15], [6.06, 7.48, 8.7], [8.92, 3.97, 0.21], [2.3, 4.13, 5.29], [4.17, 9.25, 9.34]], "Zn": [[2.47, 9.8, 9.91], [3.01, 0.78, 7.54], [6.6, 10.48, 5.08], [4.0, 10.16, 5.05], [7.16, 7.48, 2.08], [2.42, 6.44, 8.73], [9.03, 5.96, 10.66], [10.22, 10.13, 0.56], [5.62, 6.74, 10.62], [5.34, 9.38, 2.35], [3.87, 7.14, 3.15]]}}, "density": {"method": "The volume that VASP's r²SCAN+rVV10 gave after the learned potential's quench.", "known_error": "It was 4% from the measured density (root mean square) in 45 oxide glasses and dense films.", "g_per_cm3": 6.13}, "thermal_conductivity": {"method": "Calculated by the harmonic theory of Allen and Feldman, in r²SCAN+rVV10 without spin, by our plane-wave PAW DFT code. That relaxed the cell's atoms again at its volume, to 0.003 eV/Å, and found its force constants by perturbation theory, at 500 eV and Γ. They were interpolated to 4×4×4 wavevectors, with the long-ranged forces of the Born charges. A mode's diffusivity sums its couplings to the others by the heat flux, and we gave that sum's delta function a Gaussian's standard deviation of 1 meV, which is four spacings of the lower half of the modes. The modes have Bose–Einstein statistics, and the structure is frozen at every temperature. Anharmonicity, the long free paths of sound waves, any electrons' heat and a film's interfaces are left out.", "known_error": "It usually reads low, and it failed its check on films. For about 55 bulk oxide glasses at room temperature, it gave a median 0.8 of the measured value, and 0.65 to 1.1 for eight in ten. About a quarter of those were measured as diffusivities, which we multiplied by our own heat capacities. For 19 oxide and nitride films the median was 0.8 too, but that range was 0.5 to 1.6, and it predicted the changes between one laboratory's films no better than assuming none. In–Zn and In–Ga–Zn oxides read 0.45 to 0.75, and no oxide of Hf or Zr could be checked. Other temperatures are nearly unchecked, and the cold values can be much lower still, as Si₃N₄'s was at 100 K.", "at_300_k_w_per_m_k": 0.771, "along_x_y_and_z_at_300_k_w_per_m_k": [0.737, 0.797, 0.779], "by_temperature_w_per_m_k": {"100 K": 0.445, "150 K": 0.58, "200 K": 0.669, "250 K": 0.73, "300 K": 0.771, "400 K": 0.82, "500 K": 0.847, "600 K": 0.862}}, "dielectric_response": {"method": "Perturbation theory in r²SCAN+rVV10 by our DFT code, on a shifted 2×2×2 mesh, with the ions' part from the harmonic modes at Γ. One soft mode can dominate that part in a cell.", "known_error": "These weren't themselves checked against measurements. In 356 oxide cells both constants were a median 2% above those of a method in VASP, whose static constant erred by about 25% against measured oxides. That one was 1.6 to 1.8 times too high for five of nine films with much La or Zr, and only 0.4 to 0.6 of the four highest measured constants, those of Nb₂O₅, SrTa₂O₆, LaLuO₃ and a bismuth borate.", "electronic_dielectric_constant": 4.19, "static_dielectric_constant": 14.6, "mean_born_charges_e": {"Ga": 2.91, "In": 3.25, "O": -2.08, "Zn": 2.12}}, "notes_on_the_results": {"remarks": ["1 of the 6 melts showed Bragg peaks at first, and ended amorphous only when cooled again, faster."]}, "run_times": ["r²SCAN+rVV10 relaxation, perturbation theory with a field and Allen–Feldman sums in our DFT code (97 atoms): 693 s on 16 vCPUs (AMD EPYC)."]}